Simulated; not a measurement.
{"formula": "Ba2Ag7Zn", "space_group": "P-4m2", "property": "Bader charges", "method": {"name": "r²SCAN, with Bader's analysis of the density", "program": "our DFT code", "known_error": "In our tests on over 100 crystals, our DFT code's and VASP's mean charges of an element differed by 0.01 e in the median, and by about 0.3 e at most, in perchlorates, where our DFT code's match a calculation with all the electrons."}, "notes": ["Sites are numbered by element in the order of the structure's list, and are given only where an element's atoms differ by 0.05 e or more.", "A Bader charge is not an oxidation state: in a salt it's usually smaller, and in an alloy it also counts how the atoms share the space.", "Our own script averages the atoms' charges, and gives any maximum of the density on a bond between two like atoms of a non-metal or metalloid to those atoms.", "Electrons between the atoms, as in an electride, count as an atom's unless the density has a maximum there."], "values": {"mean_charges_e": {"Ba": 1.32, "Ag": -0.38, "Zn": 0.01}, "charges_of_unlike_sites_e": {"Ag1": -0.3, "Ag2": -0.3, "Ag3": -0.31, "Ag4": -0.49, "Ag5": -0.38}, "mean_basin_volumes_Å3": {"Ba": 28.1, "Ag": 24.4, "Zn": 20.1}}, "structure": {"cell": {"a": 4.773, "c": 10.851}, "sites": [["Ba", "2g", 0, 0.5, 0.2494], ["Ag", "1a", 0, 0, 0], ["Ag", "1b", 0.5, 0.5, 0], ["Ag", "1c", 0.5, 0.5, 0.5], ["Ag", "2g", 0, 0.5, 0.6175], ["Ag", "2g", 0, 0.5, 0.8691], ["Zn", "1d", 0, 0, 0.5]], "relaxed_in": "r²SCAN", "starting_structure": "a calculated one from the Alexandria database"}, "ground_state": {"method": "r²SCAN", "program": "our DFT code", "energy_above_hull_meV_per_atom": 51, "magnetic_order": "none"}, "run_times": {"this_property": ["Our DFT code, r²SCAN single point with Bader charges (10 atoms, 384 k-points): 70 s on 4 vCPUs (Intel Xeon)."]}}